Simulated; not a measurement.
{"formula": "SrTa2O6", "space_group": "Pnma", "property": "surface energy and band edges", "of": {"face": "(0 1 0)", "termination": "half a plane of SrO2, with O at 1.54 Å beneath it as cut"}, "method": {"name": "r²SCAN on a slab, with HSE06 for the band edges that are marked so", "program": "dft", "known_error": "In our tests on ten faces, ionisation energies were on average 0.4 eV off in HSE06 and 0.8 in r²SCAN, and up to 1.1 and 1.7 too low (MgO), and seven faces' affinities 0.3 and 0.4 eV off on average, and up to 0.9 and 1.2; the surface energy is untested."}, "notes": ["Those differ slightly, which adds to the error of any difference between the runs, and can by itself fail a check.", "The band edges are the crystal's own, and leave out the face's states in the gap.", "The cut leaves half of one plane on each side, and a face that ends in a whole plane can have very different values.", "The cut breaks 9.7 Sr–O (2.54 to 2.66 Å) and 6.4 Ta–O (1.97 to 1.98 Å) bonds per nm², for the two new faces together.", "The slab is bare and stoichiometric. A learned potential (PET-OMat) chose its cut and starting positions, from which r²SCAN relaxed it, with its middle held. A reconstruction may have been missed.", "The values leave out spin–orbit coupling.", "The remaining notes are on the crystal's structure and ground state.", "In a wide-gap oxide of Ti, V, Nb, Ta, Mo or W, the gap in r²SCAN is typically 0 to 15% below the measured edge of absorption, by our tests."], "caution": "Some of these results are doubtful; see the notes after them.", "structure": {"cell": {"a": 11.044, "b": 7.638, "c": 5.625}, "sites": [["Sr", "4c", 0.0394, 0.25, 0.0378], ["Ta", "8d", 0.1426, 0.5043, 0.5354], ["O", "4c", 0.1461, 0.25, 0.4695], ["O", "4c", 0.3702, 0.25, 0.1384], ["O", "8d", 0.0242, 0.5337, 0.2819], ["O", "8d", 0.2134, 0.0489, 0.859]], "relaxed_in": "r²SCAN", "starting_structure": "a measured one from the Crystallography Open Database", "slab": {"atoms": 108, "thickness_A": 22.9, "surface_cell": {"a": 5.62, "b": 11.04, "gamma": 90.0}}}, "values": {"surface_energy_J_per_m2": 1.17, "ionisation_energy_eV": 6.54, "electron_affinity_eV": 2.71, "ionisation_energy_hse06_eV": 7.32, "electron_affinity_hse06_eV": 2.45, "gap_at_face_eV": 3.61, "filled_surface_states_above_valence_top_eV": 0.22, "tensile_surface_stress_averaged_over_directions_N_per_m": 1.3, "outer_atoms_move_out_from_slab_middle_A": {"Sr": 0.0, "O": 0.02}}, "ground_state": {"method": "r²SCAN", "program": "dft", "energy_above_hull_meV_per_atom": 0, "magnetic_order": "none"}, "notes_on_the_results": {"notes": ["The surface energy isn't converged with thickness: a thinner slab gives 1.06 J/m².", "The surface stress isn't converged with thickness: a thinner slab gives 1.9 N/m."]}, "run_times": {"this_property": ["The learned potential PET-OMat, first guess at the structure, which DFT may not use (36 atoms): 13 s on 4 vCPUs (AMD EPYC).", "The learned potential PET-OMat, screening and relaxations of candidate slabs, 4 runs: from 2.6 min (at most 128 atoms, 1 face) to 15 min (at most 128 atoms, 11 faces) on 16 vCPUs (AMD EPYC), summing to 36 min.", "r²SCAN relaxation in a fixed cell, 6 runs (cell with vacuum): from 12 s (36 atoms, 9 k-points, 6 steps) to 3.0 min (180 atoms, 6 k-points, 7 steps) on 16 vCPUs, summing to 7.7 min.", "r²SCAN single point, 8 runs (cell with vacuum): from 13 s (36 atoms, 12 k-points) to 1.7 min (180 atoms, 6 k-points) on 16 vCPUs, summing to 5.5 min.", "r²SCAN single point, 4 runs (36 atoms): from 13 s (36 k-points) to 18 s (32 k-points) on 4 vCPUs, summing to 65 s.", "r²SCAN single point with band energies, 3 runs (cell with vacuum): from 45 s (72 atoms, 12 k-points, bands at 22 k-points) to 3.9 min (180 atoms, 6 k-points, bands at 14 k-points) on 16 vCPUs, summing to 7.1 min.", "r²SCAN single point with band energies (36 atoms, 18 k-points, bands at 1 k-point): 11 s on 4 vCPUs (AMD EPYC).", "HSE06 single point (36 atoms, 18 k-points): 26 s on 16 vCPUs (AMD EPYC).", "HSE06 single point (108 atoms, 2 k-points, cell with vacuum): 63 min on 32 vCPUs (AMD EPYC).", "HSE06 single point, 2 runs (6 k-points, cell with vacuum): 3.7 min (36 atoms) and 29 min (72 atoms) on 16 vCPUs (AMD EPYC).", "Together these used 57 vCPU-hours.", "These runs were for 3 cuts of its faces together."]}}